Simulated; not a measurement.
{"formula": "Y3CuGeS7", "space_group": "P6_3", "property": "Seebeck coefficient against doping and temperature", "of": {"carriers": "electrons"}, "method": {"name": "Boltzmann equation at a constant relaxation time, on HSE06's bands with spin–orbit coupling, as our own script fitted them to its levels and r²SCAN's", "program": "The DFT code and BoltzTraP2 26.3.1", "known_error": "In our only tests with gaps over 1 eV in r²SCAN, on three oxides and TiCoSb, whose gaps reach 2.2 eV, it fell short of all 14 measured coefficients, typically by a third. Our checks add no k-points between the lines that a note describes, so a value can occasionally be off by several times what they show, above all where many bands cross near an edge, as in a supercell."}, "notes": ["Each mass is that of one parabolic band with as many electrons and the same conductivity or Seebeck coefficient.", "The values without an axis are for grains of all orientations side by side.", "While one sign of carrier conducts, the coefficient depends on how the relaxation time changes with energy, and not on its length. The second set of values has scattering in proportion to the density of states, which in doped crystals missed measurements by more, nearly always falling short, and sometimes had the wrong sign.", "Doping only moves the Fermi level in the static crystal's bands, which is crude at 10²¹ per cm³. Phonon drag and polarons are left out, and whether the crystal can be so doped or so heated isn't calculated.", "The remaining notes are on the crystal's structure and ground state.", "r²SCAN puts Cu's and Ag's filled d levels too high, so such a compound's gap is typically 0.6 to 1.1 eV too narrow, and can close."], "structure": {"cell": {"a": 9.844, "c": 5.855}, "sites": [["Y", "6c", 0.1359, 0.3582, 0], ["Cu", "2a", 0, 0, 0.0673], ["Ge", "2b", "1/3", "2/3", 0.4185], ["S", "2b", "1/3", "2/3", 0.7929], ["S", "6c", 0.0987, 0.577, 0.2593], ["S", "6c", 0.1013, 0.2581, 0.5462]], "relaxed_in": "r²SCAN", "starting_structure": "a calculated one from the Materials Project"}, "values": {"net_doping_per_cm3": [1e+18, 1e+19, 1e+20, 1e+21], "seebeck_coefficient_microvolt_per_K": {"300 K": [-540, -345, -177, -74], "600 K": [-668, -470, -280, -110], "900 K": [-718, -520, -323, -133]}, "seebeck_coefficient_with_scattering_by_density_of_states_microvolt_per_K": {"300 K": [-463, -267, -90, -28], "600 K": [-571, -374, -186, -65], "900 K": [-642, -444, -251, -92]}, "seebeck_coefficient_by_axis_microvolt_per_K": {"a": {"300 K": [-533, -338, -169, -53], "600 K": [-648, -451, -260, -91], "900 K": [-699, -501, -305, -118]}, "c": {"300 K": [-545, -350, -182, -85], "600 K": [-680, -483, -292, -120], "900 K": [-728, -530, -333, -141]}}, "conductivity_over_relaxation_time_1e18_per_ohm_m_s": {"300 K": [0.037, 0.37, 3.5, 28], "600 K": [0.03, 0.3, 2.9, 24], "900 K": [0.025, 0.25, 2.4, 20]}, "conductivity_over_relaxation_time_by_axis_1e18_per_ohm_m_s": {"a": {"300 K": [0.025, 0.24, 2.2, 15], "600 K": [0.018, 0.18, 1.7, 12], "900 K": [0.014, 0.13, 1.3, 10]}, "c": {"300 K": [0.062, 0.61, 5.9, 55], "600 K": [0.055, 0.54, 5.3, 48], "900 K": [0.047, 0.47, 4.7, 41]}}, "fermi_level_above_the_conduction_band_bottom_eV": {"300 K": [-0.09, -0.03, 0.04, 0.17], "600 K": [-0.26, -0.14, -0.01, 0.15], "900 K": [-0.46, -0.28, -0.09, 0.12]}, "conductivity_mass_in_electron_masses": {"300 K": [0.76, 0.77, 0.82, 1.0], "600 K": [0.93, 0.94, 0.96, 1.2], "900 K": [1.1, 1.1, 1.2, 1.4]}, "seebeck_mass_in_electron_masses": {"300 K": [1.4, 1.5, 1.7, 2.5], "600 K": [1.9, 1.9, 2.0, 2.0], "900 K": [1.9, 1.9, 1.9, 1.7]}, "highest_power_factor_over_relaxation_time_1e10_W_per_m_K2_s": {"300 K": 18, "600 K": 34, "900 K": 41}, "doping_at_that_power_factor_per_cm3": {"300 K": 6e+20, "600 K": 5e+20, "900 K": 6e+20}, "seebeck_coefficient_at_that_power_factor_microvolt_per_K": {"300 K": -98, "600 K": -160, "900 K": -181}, "with_a_coefficient_of_at_least_100_microvolt_per_K": {"highest_power_factor_over_relaxation_time_1e10_W_per_m_K2_s": {"300 K": 18}, "doping_at_that_power_factor_per_cm3": {"300 K": 6e+20}, "seebeck_coefficient_at_that_power_factor_microvolt_per_K": {"300 K": -101}}, "gap_of_these_bands_eV": 2.86}, "ground_state": {"method": "r²SCAN", "program": "dft", "energy_above_hull_meV_per_atom": 0, "magnetic_order": "none"}, "notes_on_the_results": {"notes": ["The bands are r²SCAN's, corrected by a fit to HSE06's own levels at 46 k-points. Near the edges the fit misses a point that is left out of it by about 10 meV, on average.", "The bands have a gap of 2.86 eV, against a gap of 2.12 eV in r²SCAN with spin–orbit coupling.", "Within 0.3 eV of their bottom, the conduction bands have minima at a point near k = (0, 0, 0.33) (2 valleys), at K (2 valleys, 0.08 eV higher) and at H (2 valleys, 0.16 eV higher). Here k is in the reciprocal axes of the conventional cell. Valleys with a barrier of under 15 meV between them count as one. Where two bands cross, the interpolation can make the crossing look like a valley.", "The sums count the calculated bands' states within 1.2 eV of the band edges, with BoltzTraP2's limit on the Fermi function's argument (fd._FD_XMAX) set to 60. For the second set, our script finds the mean squared velocity at each energy in bins of 0.005 meV, on up to eight randomly shifted k-meshes.", "BoltzTraP2 interpolated the bands from 291 k-points that symmetry leaves distinct, and misses further points near the edges by about 2 meV. The crystal's lattice planes lie up to 8.5 Å apart, so each k-point near a band edge was put on a line of 16 across the zone, at right angles to those planes. As a check, the sums were repeated with lines of half as many, with other random shifts. That changes the given tables of Seebeck coefficients and conductivities by 3% or less, with a coefficient's size taken as at least 86 μV/K and at most 500.", "The highest power factor is sought among the dopings of 10¹⁷ to 10²¹ per cm³ that give the coefficient the carriers' own sign, and leave the Fermi level within 0.5 eV of the gap. At 300 K its coefficient is under 100 μV/K in size, so the carriers' own conduction of heat would leave a poor thermoelectric."]}, "run_times": {"this_property": ["r²SCAN+SOC single point with band energies, 6 runs (24 atoms, 36 k-points): from 31 s (bands at 4 k-points) to 2.1 min (bands at 68 k-points) on 16 vCPUs (Intel Xeon), summing to 6.2 min.", "Gaussian-process model of a hybrid's correction to the bands, 4 runs: 1 to 3 s each on 4 vCPUs (AMD EPYC), summing to 7 s.", "HSE06+SOC single point with band energies, 7 runs (24 atoms, 12 k-points, bands at 6 k-points, light settings): 8.7 to 13 min each on 32 vCPUs (Intel Xeon), summing to 68 min.", "r²SCAN+SOC single point with band energies, 3 runs (24 atoms, 36 k-points, bands at 69 k-points): 3.9 to 5.2 min each on 16 vCPUs (Intel Xeon), summing to 14 min.", "BoltzTraP2, band interpolation and Boltzmann transport, 2 runs (24 atoms, 36 bands): 21 s (194 irreducible k-points) and 32 s (291 irreducible k-points) on 4 vCPUs (AMD EPYC).", "BoltzTraP2, band interpolation and search for valleys (24 atoms, 36 bands, 90 irreducible k-points): 2 s on 4 vCPUs (AMD EPYC).", "Together these used 42 vCPU-hours."]}}